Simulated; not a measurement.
{"material": "amorphous SiO₂/largely crystalline HfO₂ with an oxide layer of 75% Sr and 25% V", "family": "dipole layers between amorphous silica and largely crystalline hafnia", "design": {"dopant": "V", "codopant": "Sr", "share": 75}, "added_cations_1e14_per_cm2": {"Sr": 5.44, "V": 1.81}, "method": "Learned potentials made this structure. NEP89 quenched the two films, and PET-MAD relaxed them, and then, with every mass set to 25 u, melted the middle of the stack at 5000 K, held it at 3200 K for 4.5 ps, cooled it to 1400 K in 9 ps and then to 100 K, and relaxed it. r²SCAN at 500 eV (PAW, Γ point, dipole correction) then relaxed it for up to 12 steps, towards 0.12 eV/Å. Atoms tagged 0 stayed where the potentials put them, and those tagged 2 moved as one body. The undoped stacks' and crystalline oxides' values were calculated beforehand in the DFT code, with the same PAW files. A threshold shift is the vacuum step of a blank, which is the same stack with a layer of HfO₂, less this stack's.", "check_against_measurements": "This method missed its check: for six elements, differences between mean shifts were 0.32 V off, where 0.25 was allowed and predicting no change gives 0.44. That supports a large change's direction, and not its size. The other quantities are unchecked. Measured with Sr alone, in other stacks: the most negative of five caps of unknown dose (Kirsch et al., Applied Physics Letters, 2008), whose shifts were 0.25 to 0.6 V in size (Sivasubramani et al., VLSI Symposium 2007). No measured shift was compared for V.", "limits": "There is no silicon channel, gate metal or fixed charge, and the layer was put at the interface by hand. The potentials have no explicit long-range electrostatics. PET-MAD's energies favour large dipoles more than r²SCAN's do, so it probably exaggerates differences between layers. The slab's free faces can set its gap. The melt's height is fixed by an assumed volume for each oxide, which the added thickness mostly repeats.", "note": "This is one small glass. Its step scatters from glass to glass by 0.6 to 1.2 V, depending on the layer, so only the mean of many is a prediction. A state's shares are as the DFT code divides it among the atoms, and another division would give other shares.", "zero_of_the_shifts": "The blank only adds HfO₂ to HfO₂, which should shift nothing, yet its vacuum step lies 0.26 ± 0.05 V from that of the stack with no layer, for an unknown cause. So the zero of these shifts is unsure by about that much, and those from the blank were mostly more negative than the measured ones.", "threshold_shift_of_all_cells_V": {"mean": -0.966, "standard_error": 0.083, "cells": 128, "mean_from_the_stack_with_no_layer": -0.702}, "r2SCAN": {"vacuum_step_hafnia_less_silica_eV": -0.814, "slab_gap_eV": 2.64, "highest_filled_state_shares": {"O": 0.95, "Si": 0.0, "Hf": 0.05, "Sr": 0.0, "V": 0.0}, "lowest_empty_state_shares": {"O": 0.29, "Si": 0.01, "Hf": 0.0, "Sr": 0.01, "V": 0.68}, "threshold_shift_V": -0.867, "largest_force_left_eV_per_angstrom": 0.111, "dopants": {"Sr": {"effective_coordination_number": 4.75, "oxygen_bond_angstrom": 2.506, "share_of_its_oxygens_on_Si": 0.52, "share_of_its_oxygens_on_Hf": 0.44}, "V": {"effective_coordination_number": 3.8, "oxygen_bond_angstrom": 1.704, "share_of_its_oxygens_on_Si": 0.38, "share_of_its_oxygens_on_Hf": 0.25}}, "Si_O_Si_bridges": 43, "oxygens_on_one_Si": 11, "O_O_bonds": 0}, "structure_from_the_learned_potentials": {"cell_angstrom": [10.5, 10.5, 29.0], "elements": "O O Si O O Si O Si Si O O O Si O O O O O O O O O O Si O O O O O Si Si O Si Si O O O O Si O O O O Si Si O Si Si Si O O Si Si O Si O O O Si O O O Si O Si O O Si O O O Si O O Hf O O O Hf O Hf O O O O O O Hf O O Hf O O O O O Hf O Hf O Hf O Hf O Hf Hf O Hf Hf Hf O Hf O O Hf O O Hf O Hf O Hf O O O O O O O O Hf Hf O Hf O O O O Hf O Hf O O O O O O O Sr O Sr O O O V O Sr Sr O Sr O Sr V", "tags": "1011100100000111101111000110011001011110001000101000001011010010000110101212212112111221121111211222112222122221212121221122122111121112222112121111111111111111111", "positions_angstrom": [[6.578, 7.436, 11.173], [4.267, 9.809, 8.613], [2.317, 1.497, 11.709], [2.527, 5.135, 15.779], [1.396, 7.565, 12.138], [1.011, 0.326, 6.566], [6.202, 9.382, 6.692], [5.313, 8.345, 11.949], [4.406, 6.244, 7.034], [1.91, 1.123, 5.464], [3.037, 5.492, 7.425], [6.726, 3.792, 5.005], [10.164, 8.204, 6.453], [1.131, 6.548, 9.791], [0.62, 1.71, 11.873], [0.548, 4.32, 11.407], [0.186, 8.911, 14.223], [7.624, 4.59, 7.423], [2.563, 0.677, 10.303], [8.74, 3.108, 11.422], [2.969, 0.952, 13.046], [10.111, 3.269, 13.682], [8.337, 10.475, 7.683], [10.288, 6.881, 8.994], [7.386, 8.302, 8.731], [1.824, 3.903, 9.128], [8.13, 9.54, 10.884], [5.408, 3.419, 7.286], [9.9, 5.67, 7.988], [2.325, 7.26, 10.817], [7.041, 0.066, 11.551], [10.489, 1.35, 7.271], [3.357, 1.663, 5.991], [1.999, 4.271, 10.674], [8.288, 2.269, 6.351], [2.899, 5.583, 10.984], [2.851, 3.057, 11.392], [6.006, 1.982, 18.159], [7.816, 8.067, 10.26], [9.252, 4.658, 5.501], [2.946, 2.609, 7.272], [0.332, 9.541, 5.84], [2.316, 8.626, 9.884], [2.288, 4.052, 7.6], [7.985, 3.82, 6.032], [8.599, 2.178, 8.987], [7.734, 2.66, 10.233], [4.647, 9.438, 7.072], [2.735, 9.998, 9.19], [0.233, 6.815, 5.818], [1.908, 10.267, 7.79], [6.268, 4.406, 8.276], [8.918, 1.454, 7.589], [4.84, 5.424, 5.668], [0.942, 7.616, 13.672], [10.433, 8.205, 8.067], [0.182, 6.186, 14.084], [6.649, 3.878, 9.791], [7.622, 9.087, 7.346], [9.104, 7.093, 10.141], [4.16, 0.255, 6.218], [5.475, 5.844, 8.243], [10.253, 3.083, 12.053], [4.175, 7.852, 6.824], [10.364, 5.351, 6.456], [8.543, 8.26, 6.293], [1.026, 4.237, 6.599], [5.562, 2.24, 16.551], [4.633, 5.606, 14.195], [4.233, 2.712, 5.074], [4.301, 1.115, 16.464], [5.255, 3.833, 5.69], [4.346, 7.221, 16.435], [6.738, 0.684, 23.935], [7.2, 2.352, 19.823], [6.741, 4.183, 23.945], [1.487, 0.682, 23.936], [5.694, 9.382, 18.367], [2.782, 9.424, 23.567], [8.427, 6.013, 18.169], [7.087, 5.935, 19.858], [9.508, 2.431, 22.176], [5.658, 0.684, 20.309], [3.363, 2.485, 18.439], [6.587, 1.922, 15.402], [9.179, 7.683, 23.988], [6.786, 5.93, 21.983], [4.376, 4.283, 18.702], [5.681, 4.099, 20.239], [6.783, 9.433, 21.978], [1.795, 5.931, 19.896], [8.215, 0.652, 20.049], [5.64, 7.649, 20.307], [8.183, 7.678, 20.147], [6.787, 2.44, 21.981], [0.442, 6.011, 18.398], [9.724, 4.234, 18.553], [1.535, 5.928, 21.983], [2.785, 2.427, 23.569], [6.739, 7.685, 23.937], [7.088, 9.454, 19.834], [0.562, 9.151, 18.258], [8.034, 9.43, 23.562], [4.255, 9.426, 22.176], [0.121, 0.681, 22.462], [8.035, 2.429, 23.566], [3.187, 9.41, 18.182], [8.035, 5.93, 23.568], [2.783, 5.925, 23.571], [0.12, 7.68, 22.462], [3.928, 7.677, 23.994], [4.402, 0.568, 18.627], [3.933, 4.176, 23.995], [8.198, 4.194, 19.982], [5.369, 7.678, 22.466], [0.383, 7.694, 20.373], [4.257, 5.928, 22.183], [9.76, 0.66, 18.364], [1.486, 7.677, 23.938], [0.124, 4.181, 22.466], [2.929, 7.712, 20.076], [1.805, 9.41, 19.846], [9.179, 0.678, 23.987], [9.506, 9.432, 22.17], [8.664, 2.417, 18.274], [3.927, 0.672, 23.989], [1.537, 2.437, 21.982], [2.938, 0.627, 20.068], [0.704, 2.736, 18.299], [0.417, 0.675, 20.116], [4.4, 7.667, 18.609], [5.374, 4.18, 22.47], [3.232, 5.896, 18.422], [1.867, 2.458, 19.9], [2.913, 4.202, 20.216], [4.259, 2.43, 22.182], [1.533, 9.428, 21.98], [9.182, 4.179, 23.989], [5.368, 0.678, 22.464], [0.358, 4.223, 20.323], [9.648, 7.66, 18.75], [1.49, 4.18, 23.944], [8.564, 9.409, 18.261], [9.507, 5.93, 22.179], [5.55, 9.88, 11.418], [5.426, 8.345, 13.52], [7.417, 0.387, 13.051], [0.091, 0.751, 16.506], [1.738, 9.44, 16.152], [3.995, 7.587, 11.384], [6.469, 5.739, 16.046], [5.03, 3.795, 16.714], [8.197, 5.165, 14.452], [5.745, 5.964, 18.366], [3.485, 6.344, 15.204], [10.032, 4.347, 16.262], [5.118, 5.323, 11.833], [1.949, 2.791, 16.28], [2.358, 7.58, 14.545], [5.151, 0.252, 14.1], [6.814, 1.454, 10.717], [9.358, 0.55, 14.376], [9.77, 4.799, 14.66]]}, "structure_after_r2SCAN": {"cell_angstrom": [10.5, 10.5, 29.0], "elements": "O O Si O O Si O Si Si O O O Si O O O O O O O O O O Si O O O O O Si Si O Si Si O O O O Si O O O O Si Si O Si Si Si O O Si Si O Si O O O Si O O O Si O Si O O Si O O O Si O O Hf O O O Hf O Hf O O O O O O Hf O O Hf O O O O O Hf O Hf O Hf O Hf O Hf Hf O Hf Hf Hf O Hf O O Hf O O Hf O Hf O Hf O O O O O O O O Hf Hf O Hf O O O O Hf O Hf O O O O O O O Sr O Sr O O O V O Sr Sr O Sr O Sr V", "tags": "1011100100000111101111000110011001011110001000101000001011010010000110101212212112111221121111211222112222122221212121221122122111121112222112121111111111111111111", "positions_angstrom": [[6.555, 7.346, 11.105], [4.267, 9.809, 8.613], [2.198, 1.44, 11.676], [2.492, 5.014, 15.567], [1.286, 7.63, 12.036], [1.011, 0.326, 6.566], [6.202, 9.382, 6.692], [5.284, 8.238, 11.852], [4.406, 6.244, 7.034], [1.91, 1.123, 5.464], [3.037, 5.492, 7.425], [6.726, 3.792, 5.005], [10.164, 8.204, 6.453], [1.151, 6.512, 9.726], [0.512, 1.613, 11.712], [0.36, 4.222, 11.26], [-0.041, 8.794, 14.158], [7.624, 4.59, 7.423], [2.562, 0.664, 10.279], [8.585, 2.946, 11.446], [2.794, 0.888, 13.041], [10.072, 3.168, 13.582], [8.337, 10.475, 7.683], [10.288, 6.881, 8.994], [7.386, 8.302, 8.731], [1.866, 3.888, 9.132], [8.07, 9.492, 10.894], [5.408, 3.419, 7.286], [9.9, 5.67, 7.988], [2.281, 7.232, 10.794], [6.902, 0.013, 11.414], [10.489, 1.35, 7.271], [3.357, 1.663, 5.991], [1.886, 4.233, 10.692], [8.288, 2.269, 6.351], [2.746, 5.534, 11.113], [2.709, 3.019, 11.446], [5.982, 1.932, 17.93], [7.805, 8.022, 10.252], [9.252, 4.658, 5.501], [2.946, 2.609, 7.272], [0.332, 9.541, 5.84], [2.318, 8.604, 9.856], [2.288, 4.052, 7.6], [7.985, 3.82, 6.032], [8.599, 2.178, 8.987], [7.643, 2.576, 10.187], [4.647, 9.438, 7.072], [2.733, 9.978, 9.182], [0.233, 6.815, 5.818], [1.908, 10.267, 7.79], [6.268, 4.406, 8.276], [8.918, 1.454, 7.589], [4.84, 5.424, 5.668], [0.775, 7.567, 13.553], [10.433, 8.205, 8.067], [0.05, 6.093, 13.848], [6.608, 3.846, 9.78], [7.622, 9.087, 7.346], [9.114, 7.079, 10.141], [4.16, 0.255, 6.218], [5.475, 5.844, 8.243], [10.141, 2.958, 11.954], [4.175, 7.852, 6.824], [10.364, 5.351, 6.456], [8.543, 8.26, 6.293], [1.026, 4.237, 6.599], [5.627, 2.186, 16.32], [4.557, 5.576, 13.982], [4.233, 2.712, 5.074], [4.338, 1.107, 16.189], [5.255, 3.833, 5.69], [4.268, 7.173, 16.184], [6.715, 0.641, 23.64], [7.178, 2.329, 19.564], [6.718, 4.14, 23.65], [1.464, 0.639, 23.641], [5.643, 9.338, 18.065], [2.76, 9.381, 23.272], [8.367, 5.992, 17.876], [7.046, 5.908, 19.564], [9.485, 2.389, 21.881], [5.623, 0.623, 20.021], [3.323, 2.454, 18.115], [6.735, 1.726, 15.288], [9.157, 7.641, 23.693], [6.763, 5.887, 21.689], [4.346, 4.247, 18.394], [5.654, 4.057, 19.93], [6.76, 9.39, 21.683], [1.756, 5.893, 19.604], [8.182, 0.603, 19.771], [5.612, 7.617, 20.01], [8.152, 7.651, 19.855], [6.764, 2.397, 21.687], [0.392, 5.983, 18.114], [9.679, 4.204, 18.294], [1.512, 5.885, 21.689], [2.762, 2.384, 23.274], [6.716, 7.642, 23.642], [7.034, 9.414, 19.538], [0.49, 9.158, 17.996], [8.011, 9.387, 23.267], [4.232, 9.383, 21.881], [0.098, 0.638, 22.167], [8.012, 2.387, 23.271], [3.129, 9.386, 17.884], [8.012, 5.888, 23.274], [2.761, 5.882, 23.276], [0.097, 7.638, 22.168], [3.905, 7.635, 23.699], [4.362, 0.532, 18.346], [3.91, 4.133, 23.701], [8.172, 4.18, 19.718], [5.346, 7.635, 22.171], [0.352, 7.661, 20.071], [4.234, 5.885, 21.888], [9.707, 0.615, 18.151], [1.464, 7.634, 23.644], [0.101, 4.138, 22.171], [2.891, 7.685, 19.792], [1.769, 9.382, 19.563], [9.156, 0.635, 23.692], [9.483, 9.389, 21.875], [8.624, 2.386, 18.024], [3.904, 0.63, 23.694], [1.514, 2.394, 21.688], [2.904, 0.601, 19.775], [0.667, 2.731, 18.014], [0.388, 0.652, 19.857], [4.34, 7.637, 18.335], [5.351, 4.137, 22.175], [3.185, 5.858, 18.142], [1.844, 2.441, 19.602], [2.903, 4.165, 19.916], [4.237, 2.387, 21.887], [1.51, 9.386, 21.685], [9.16, 4.136, 23.695], [5.346, 0.635, 22.169], [0.346, 4.189, 20.036], [9.6, 7.631, 18.46], [1.467, 4.137, 23.649], [8.486, 9.382, 17.942], [9.484, 5.888, 21.885], [5.452, 9.761, 11.27], [5.421, 8.278, 13.421], [7.178, 0.445, 12.897], [0.018, 0.759, 16.29], [1.612, 9.481, 15.87], [3.965, 7.48, 11.298], [6.434, 5.852, 15.78], [5.157, 3.755, 16.418], [8.055, 5.038, 14.161], [5.69, 5.938, 18.08], [3.384, 6.273, 14.995], [9.891, 4.341, 16.046], [5.044, 5.19, 11.707], [1.839, 2.673, 15.95], [2.201, 7.501, 14.412], [5.009, 0.142, 13.969], [6.683, 1.343, 10.487], [8.863, 0.611, 14.523], [9.634, 4.729, 14.442]]}, "run_times": ["melt and quench of 2 cells with the learned potential PET-MAD, 64 runs (163 atoms): 2,560 to 5,248 s each on 4 vCPUs (AMD EPYC, Intel Xeon).", "r²SCAN relaxation, 128 runs (163 atoms): 107 to 1,574 s each on 16 vCPUs (AMD EPYC, Intel Xeon).", "HSE06 single point, 4 runs (163 atoms): 439 to 1,027 s each on 16 vCPUs (AMD EPYC, Intel Xeon)."]}